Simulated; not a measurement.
{"formula": "HfNi4Al8", "space_group": "I4/mmm", "property": "optical response and colour of a metal", "method": {"name": "r²SCAN", "program": "dft", "known_error": "In our tests on 21 metals, its reflectance near 633 nm missed the measured one by 4 percentage points in the median, but by 19 to 28 in copper, TiN and AuAl₂, and in an earlier test by 38 in VN."}, "notes": ["The spectrum is that of independent particles, without local fields or spin–orbit coupling. The free electrons' damping isn't calculated, but taken as 0.1 eV. The transitions between bands are smeared by 0.1 eV, and their lifetimes, which would smooth peaks and dips, are left out.", "A reflectance is a flat surface's at normal incidence, and the colour is that of its mirror reflection in daylight. They and ε are means over polarisations. The film is free-standing and has that mean ε, and the sunlight is AM1.5G. The sphere is far smaller than the wavelength, and a value for a range is a mean over photon energy.", "The lowest plasmon is taken as the first energy at which ε₁ rises through zero with an ε₂ under 2, or under 5 if that zero is sharp. The strongest peak of energy loss can lie far higher. Over 8 eV ε₁ often grazes zero, so the plasmon can be many eV wide, and another zero could have counted. Its energy hasn't been tested against measurement."], "structure": {"cell": {"a": 8.415, "c": 5.011}, "sites": [["Hf", "2a", 0, 0, 0], ["Ni", "8f", 0.25, 0.25, 0.25], ["Al", "8i", 0.3402, 0, 0], ["Al", "8j", 0.2817, 0.5, 0]], "relaxed_in": "r²SCAN", "starting_structure": "a guess, made by putting other elements into another crystal's structure, and relaxing or resizing it with learned potentials"}, "values": {"unscreened_plasma_energy_of_free_electrons_eV": 4.17, "polarisation_of_plasmon_and_onset": "none, as they are those of the mean ε", "lowest_plasmon_eV": 18.34, "interband_onset_eV": null, "reflectance_percent": {"450 nm": 48, "550 nm": 52, "633 nm": 55, "650 nm": 56}, "permittivity_at_633_nm": {"ε1": -2.0, "ε2": 19}, "interband_ε2": {"0.5 eV": 77, "0.75 eV": 48, "1 eV": 38, "1.25 eV": 29, "1.5 eV": 25, "2 eV": 19, "3 eV": 14, "5 eV": 13}, "plasmonic_quality_−ε1/ε2_at_633_nm": 0.1, "colour_CIELAB": {"L*": 78, "a*": 0, "b*": 5, "C*": 5}, "sunlight_absorbed_by_an_opaque_piece_percent": 40, "daylight_through_a_10_nm_film_percent": 25, "width_of_hyperbolic_range_eV": 0.0, "absorption_of_a_small_sphere_in_water_um2_per_um3": {"400 to 700 nm": 16, "700 to 1350 nm": 5.3}, "mean_interband_ε2_from_800_to_2500_nm": 40}, "ground_state": {"method": "r²SCAN", "program": "dft", "energy_above_hull_meV_per_atom": 33, "magnetic_order": "none"}, "notes_on_the_results": {"notes": ["The free electrons' plasma energy is 4.17 eV (4.1 across c and 4.2 along c). The mean ε₁ first rises through zero at 2.61 eV, but with an ε₂ of 15 that is too damped to count as a plasmon. The lowest zero that is sharp, or has little loss, is the plasmon at 18.34 eV.", "The mean ε₂ of the transitions between bands is already over 1 at 0.3 eV, the lowest energy that is looked at, so no onset is given. A clear window, in which it stays under 1 just above the plasmon, is looked for only where the plasmon lies under 5 eV.", "The absorption of a small sphere of it in water has no strong, clear peak between 0.5 and 5 eV, but rises to 40 μm² per μm³ by 5 eV. The sphere's plasmon needs ε₁ near −3.5 and a small ε₂.", "From 4.19 eV to 4.59 eV, ε₁ is negative for one polarisation and positive for another, and that is the widest of several such stretches. But to count as hyperbolic it has to be larger in size than ε₂ in both, and no such range is 0.05 eV wide. Within that stretch it comes nearest at 4.36 eV, where ε is −1.4 + 16i across c and 1.3 + 14i along c."]}, "run_times": {"this_property": ["r²SCAN single point with independent-particle optics (13 atoms, 360 k-points, 144 bands, k·p interpolation between the k-points): 1.7 min on 4 vCPUs (AMD EPYC)."]}}